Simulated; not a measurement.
{"formula": "AgBO2", "space_group": "Cc", "property": "band gap", "method": {"name": "HSE06, without phonons or spin–orbit coupling, but for the values that name the coupling", "program": "dft", "known_error": "In our tests on 80 compounds of Cu or Ag, HSE06 missed the measured gap by 0.35 eV on average, and was usually too narrow."}, "notes": ["Coordinates of k are in the reciprocal axes of the conventional cell."], "caution": "The crystal's structure or ground state is in some doubt; see the notes after the results.", "structure": {"cell": {"a": 4.271, "b": 12.303, "c": 4.412, "beta": 99.61}, "sites": [["Ag", "4a", 0, 0.2404, 0], ["B", "4a", 0.1449, 0.0494, 0.6109], ["O", "4a", 0.0839, 0.0366, 0.293], ["O", "4a", 0.2608, 0.1448, 0.7309]], "relaxed_in": "r²SCAN", "starting_structure": "a calculated one from the Open Quantum Materials Database"}, "values": {"band_gap_eV": 2.77, "gap_type": "indirect", "valence_top_at": "zone-boundary point k = (0, 1, 0)", "conduction_bottom_at": "Γ", "least_direct_gap_eV": 2.83, "least_direct_gap_at": "Γ", "band_gap_with_spin_orbit_eV": 2.75}, "ground_state": {"method": "r²SCAN", "program": "dft", "energy_above_hull_meV_per_atom": 63, "band_gap_eV": 1.69, "magnetic_order": "none"}, "notes_on_the_results": {"notes": ["The gap with spin–orbit coupling is HSE06's, less the 0.02 eV that the coupling takes from the gap in r²SCAN on this structure.", "The remaining notes are on the crystal's structure and ground state.", "Another structure of this formula, one from the Materials Project in space group Pbcn, lies 63 meV per atom below the crystal."]}, "run_times": {"this_property": ["HSE06 single point (8 atoms, 80 k-points): 32 s on 16 vCPUs (AMD EPYC).", "r²SCAN+SOC single point with band energies (8 atoms, 80 k-points, with a search for the band edges): 36 s on 16 vCPUs (AMD EPYC).", "Together these used 18 vCPU-minutes.", "Of these, the runs added for a study of the band edges with spin–orbit coupling used 9.6 vCPU-minutes."]}}